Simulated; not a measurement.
{"formula": "La8Co2Ru", "space_group": "C2/m", "property": "plasma frequency and Fermi velocity", "method": {"name": "r²SCAN", "program": "The DFT code and BoltzTraP2 26.3.1", "known_error": "In our tests on 28 metals, its plasma frequencies missed the measured ones by 13% in the median and were mostly too high, most of all in the magnets Fe and FeSn, at 1.7 and 2.6 times the measured."}, "notes": ["BoltzTraP2 interpolated the bands from 1378 irreducible k-points. The sums over the Fermi surface are at 300 K, without spin–orbit coupling. The plasma frequency is Drude's, unscreened. All electrons are taken to have one mean free path λ, which isn't calculated. Correlations that make electrons heavier are left out.", "The remaining notes are on the crystal's structure and ground state.", "r²SCAN puts the magnetic metals Cr, Fe and Co too low in energy beside many of their compounds, so one that has been made can seem unstable, most of all where that element is among its competing phases."], "caution": "The crystal's structure or ground state is in some doubt; see the notes after the results.", "values": {"plasma_frequency_eV": 2.02, "rms_fermi_velocity_1e5_m_per_s": 2.46, "resistivity_times_mean_free_path_1e-16_ohm_m2": 31.7, "lowest_plasma_frequency_eV": 1.73, "highest_plasma_frequency_eV": 2.21, "resistivity_times_mean_free_path_along_best_axis_1e-16_ohm_m2": 27.6, "resistivity_times_mean_free_path_along_worst_axis_1e-16_ohm_m2": 40.2}, "structure": {"cell": {"a": 12.428, "b": 8.678, "c": 6.567, "beta": 102.33}, "sites": [["La", "4i", 0.162, 0, 0.7843], ["La", "4i", 0.4078, 0, 0.24], ["La", "8j", 0.1266, 0.2133, 0.2859], ["Co", "4i", 0.3164, 0, 0.5905], ["Ru", "2a", 0, 0, 0]], "relaxed_in": "r²SCAN", "starting_structure": "a calculated one from the Alexandria database"}, "ground_state": {"method": "r²SCAN", "program": "dft", "energy_above_hull_meV_per_atom": 89, "magnetic_order": "none"}, "notes_on_the_results": {"notes": ["The plasma frequency is 2.21 eV at 21° from [10−1], 2.09 along b and 1.73 at 14° from [101], with a root mean square of 2.02. On their own k-mesh, these sums have 0.81 states per eV and atom at the Fermi level.", "The resistivity times λ is 27.6 × 10⁻¹⁶ Ω m² at 25° from [10−1], 29.8 along b and 40.2 at 10° from [101], with a harmonic mean of 31.7.", "The remaining notes are on the crystal's structure and ground state.", "The crystal's relaxation moved far from the starting structure."]}, "run_times": {"this_property": ["r²SCAN single point with band energies, 8 runs (11 atoms, 144 k-points): from 21 s (bands at 67 k-points) to 58 s (bands at 689 k-points) on 16 vCPUs, summing to 5.2 min.", "BoltzTraP2, band interpolation and Boltzmann transport, 4 runs (11 atoms): from 4 s (8 bands, 67 irreducible k-points) to 12 s (9 bands, 1,378 irreducible k-points) on 4 vCPUs (AMD EPYC), summing to 24 s.", "Together these used 85 vCPU-minutes."]}}